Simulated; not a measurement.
{"formula": "La4AuGa3", "space_group": "Pmm2", "property": "plasma frequency and Fermi velocity", "method": {"name": "r²SCAN", "program": "The DFT code and BoltzTraP2 26.3.1", "known_error": "In our tests on 28 metals, its plasma frequencies missed the measured ones by 13% in the median and were mostly too high, most of all in the magnets Fe and FeSn, at 1.7 and 2.6 times the measured."}, "notes": ["BoltzTraP2 interpolated the bands from 2790 irreducible k-points. The sums over the Fermi surface are at 300 K, without spin–orbit coupling. The plasma frequency is Drude's, unscreened. All electrons are taken to have one mean free path λ, which isn't calculated. Correlations that make electrons heavier are left out."], "values": {"plasma_frequency_eV": 2.44, "rms_fermi_velocity_1e5_m_per_s": 2.86, "resistivity_times_mean_free_path_1e-16_ohm_m2": 26.6, "lowest_plasma_frequency_eV": 1.96, "highest_plasma_frequency_eV": 2.82, "resistivity_times_mean_free_path_along_best_axis_1e-16_ohm_m2": 20.2, "resistivity_times_mean_free_path_along_worst_axis_1e-16_ohm_m2": 40.1}, "structure": {"cell": {"a": 4.364, "b": 4.53, "c": 11.306}, "sites": [["La", "1a", 0, 0, 0], ["La", "1b", 0, 0.5, 0.4979], ["La", "1c", 0.5, 0, 0.279], ["La", "1d", 0.5, 0.5, 0.7748], ["Au", "1a", 0, 0, 0.7155], ["Ga", "1b", 0, 0.5, 0.2061], ["Ga", "1c", 0.5, 0, 0.5641], ["Ga", "1d", 0.5, 0.5, 0.0705]], "relaxed_in": "r²SCAN", "starting_structure": "a calculated one from the Alexandria database"}, "ground_state": {"method": "r²SCAN", "program": "dft", "energy_above_hull_meV_per_atom": 44, "magnetic_order": "none"}, "notes_on_the_results": {"notes": ["The plasma frequency is 2.82 eV along a, 2.46 along b and 1.96 along c, with a root mean square of 2.44. On their own k-mesh, these sums have 0.77 states per eV and atom at the Fermi level.", "The resistivity times λ is 20.2 × 10⁻¹⁶ Ω m² along a, 26.3 along b and 40.1 along c, with a harmonic mean of 26.6."]}, "run_times": {"this_property": ["r²SCAN single point with band energies (8 atoms, 196 k-points, bands at 72 k-points): 35 s on 4 vCPUs (AMD EPYC).", "r²SCAN single point with band energies, 9 runs (8 atoms, 196 k-points): from 15 s (bands at 168 k-points) to 63 s (bands at 1,395 k-points) on 16 vCPUs (AMD EPYC), summing to 5.2 min.", "BoltzTraP2, band interpolation and Boltzmann transport, 5 runs (8 atoms, 8 bands): from 3 s (72 irreducible k-points) to 55 s (2,790 irreducible k-points) on 4 vCPUs (AMD EPYC), summing to 72 s.", "Together these used 90 vCPU-minutes."]}}